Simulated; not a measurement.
{"formula": "SnF4", "space_group": "I4/mmm", "property": "band gap", "method": {"name": "HSE06, without phonons or spin–orbit coupling, but for the values that name the coupling", "program": "dft", "known_error": "In our tests on ten ionic halides to which it gave 4 to 6 eV, HSE06 was 1.1 to 2.6 eV narrower than the measured band gap."}, "notes": ["The change that spin–orbit coupling makes to the gap is from HSE06 made self-consistent with it.", "Coordinates of k are in the reciprocal axes of the conventional cell."], "caution": "The crystal's structure or ground state is in some doubt; see the notes after the results.", "values": {"band_gap_eV": 5.67, "gap_type": "indirect", "valence_top_at": "zone-boundary point k = (0.5, 0.5, 0)", "conduction_bottom_at": "Γ", "least_direct_gap_eV": 5.86, "least_direct_gap_at": "Γ", "band_gap_with_spin_orbit_eV": 5.67, "least_direct_gap_with_spin_orbit_eV": 5.84}, "structure": {"cell": {"a": 4.062, "c": 7.671}, "sites": [["Sn", "2a", 0, 0, 0], ["F", "4c", 0, 0.5, 0], ["F", "4e", 0, 0, 0.2462]], "relaxed_in": "r²SCAN+rVV10", "starting_structure": "a measured one from the Crystallography Open Database"}, "ground_state": {"method": "r²SCAN+rVV10", "program": "dft", "energy_above_hull_meV_per_atom": 0, "band_gap_eV": 4.19, "band_gap_with_spin_orbit_eV": 4.2, "magnetic_order": "none"}, "notes_on_the_results": {"notes": ["The remaining notes are on the crystal's structure and ground state.", "Learned potentials relaxed some other structures of this formula and put them higher, and DFT didn't calculate them, so one may still be lower."]}, "run_times": {"this_property": ["HSE06 single point with band energies (5 atoms, 75 k-points, bands at 1 k-point): 5 s on 16 vCPUs (AMD EPYC).", "HSE06+SOC single point with band energies (5 atoms, 75 k-points, bands at 1 k-point): 27 s on 16 vCPUs (AMD EPYC).", "Together these used 8.5 vCPU-minutes."]}}